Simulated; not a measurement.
{"formula": "Nb3Al", "space_group": "Pm-3n", "property": "sound speeds, the Debye temperature, and rough estimates of the thermal conductivity", "method": {"name": "Christoffel's equation for sound, starting from the crystal as relaxed in r²SCAN+rVV10", "program": "dft", "run_in": "r²SCAN+rVV10", "by_quantity": ["Debye temperature, longitudinal speed of sound, transverse speed of sound: r²SCAN+rVV10, from the elastic constants"], "in_general": "The elastic constants, from strained cells in the ground state's own method, give the speeds and the Debye temperature. Cahill's model gives the conductivity of a glass, and Slack's formula a rough one for the crystal, with no scattering calculated and the anharmonicity guessed from Poisson's ratio. In our test on 51 measured crystals, with r²SCAN's elastic constants, Slack's was typically off by a factor of 2.6, either way. The ground state's own program gives the stresses. Our own scripts fit the elastic constants to them, and apply the published formulas."}, "structure": {"cell": {"a": 5.172}, "sites": [["Nb", "6c", 0.25, 0, 0.5], ["Al", "2a", 0, 0, 0]], "relaxed_in": "r²SCAN+rVV10", "starting_structure": "a calculated one from the Materials Project"}, "values": {"longitudinal_sound_speed_of_a_polycrystal_in_km/s": 5.43, "shear_sound_speed_of_a_polycrystal_in_km/s": 2.16, "Debye_mean_of_the_sound_speeds_in_km/s": 2.36, "highest_sound_speed_in_any_direction_in_km/s": 6.03, "lowest_sound_speed_in_any_direction_in_km/s": 1.64, "acoustic_impedance_of_a_polycrystal_in_MRayl": 39.9, "Debye_temperature_from_the_elastic_constants_in_K": 271, "least_lattice_thermal_conductivity_at_300_K_by_Cahill's_model_in_W/(m_K)": 0.73, "lattice_thermal_conductivity_at_300_K_by_Slack's_formula_in_W/(m_K)": null}, "notes_on_the_results": {"notes": ["Sound, from the elastic constants by the DFT code's r²SCAN+rVV10: in a polycrystal 5.43 km/s lengthwise and 2.16 in shear, from a bulk modulus of 171 GPa, a shear modulus of 34.2 GPa and a density of 7.34 g/cm³. Its acoustic impedance is 39.9 MRayl.", "The three waves' speeds in km/s are 6.03, 1.64 and 1.64 along a. Over all directions they range from 1.64 to 6.03.", "Debye temperature: 271 K, from a mean speed of 2.36 km/s, which is over the single crystal's directions and weights the slowest waves most.", "Cahill's model gives 0.73 W/(m K) at 300 K for the conductivity that its lattice would have as a glass, which is roughly the least that it could have.", "In r²SCAN+rVV10 it is a metal, whose electrons carry and scatter heat, so Slack's estimate is left out."]}, "run_times": {"this_calculation": ["r²SCAN+rVV10 relaxation in a fixed cell for the elastic constants, 2 runs (8 atoms, 13×13×13 k-mesh): 1.8 min (6 steps) and 2.0 min (5 steps) on 16 vCPUs (Intel Xeon)."]}}